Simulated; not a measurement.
{"formula": "Fr2AgCoF6", "space_group": "Immm", "property": "band gap", "method": {"name": "HSE06, without phonons or spin–orbit coupling, but for the values that name the coupling", "program": "dft", "known_error": "In our tests on 44 magnetic insulators of 3d metals, HSE06 missed the measured gap, mostly an edge of absorption, by 0.7 eV on average, and was usually too wide."}, "notes": ["Whether the gap is direct is judged in the zone of the magnetic cell, which is twice as large as the crystal's primitive cell and folds its bands.", "Excitations within a partly filled d shell can absorb light far below this gap.", "That is with the moments along c, and is only an estimate, since a magnet's band edges may be other states in the two methods.", "The remaining notes are on the crystal's structure and ground state.", "Nearly all the compounds of Fr from which the hull is built are copies of like elements' compounds, so a missing competing phase is likelier than usual.", "r²SCAN+U can choose the wrong magnetic order, or give one to a crystal that really has none.", "With a U, an order of the d orbitals can distort a crystal far more than it really does."], "structure": {"cell": {"a": 6.341, "b": 6.371, "c": 8.741}, "sites": [["Fr", "4i", 0, 0, 0.2516], ["Ag", "2b", 0, 0.5, 0.5], ["Co", "2d", 0.5, 0, 0.5], ["F", "4j", 0.5, 0, 0.2731], ["F", "8n", 0.2113, 0.2832, 0]], "relaxed_in": "r²SCAN+U (U = 2.3 eV on Co)", "starting_structure": "a guess, made by putting other elements into another crystal's structure, with its cell estimated from like compounds, by learned potentials and a fit to DFT's volumes"}, "values": {"band_gap_eV": 2.86, "gap_type": "indirect", "least_direct_gap_eV": 2.89, "band_gap_with_spin_orbit_eV": 2.82, "sizes_of_the_largest_moments_within_atomic_spheres_μB": {"Co": 3.2, "F": 0.11}}, "ground_state": {"method": "r²SCAN+U", "program": "dft", "energy_above_hull_meV_per_atom": 0, "band_gap_eV": 1.33, "band_gap_with_spin_orbit_eV": 1.29, "magnetic_order": "antiferromagnetic"}, "notes_on_the_results": {"notes": ["The gap with spin–orbit coupling is HSE06's, less the 0.04 eV that the coupling takes from the gap in r²SCAN+U on this structure.", "The remaining notes are on the crystal's structure and ground state.", "The crystal's structure is within 0.1 Å of space group I4/mmm.", "The crystal's relaxation began in space group Fm-3m with 10 atoms in the primitive cell, and didn't keep that symmetry."]}, "run_times": {"this_property": ["HSE06 single point with band energies (20 atoms, 18 k-points, bands at 3 k-points, spin-polarised): 14 s on 32 vCPUs (AMD EPYC)."]}}